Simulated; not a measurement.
{"formula": "SiAs2", "space_group": "Pa-3", "property": "Seebeck coefficient against doping and temperature", "of": {"carriers": "holes"}, "method": {"name": "Boltzmann equation at a constant relaxation time, on r²SCAN's bands with spin–orbit coupling", "program": "The DFT code and BoltzTraP2 26.3.1", "known_error": "In our tests on six undoped semimetals at 300 K, it had the wrong sign in four, and missed the measured coefficients by 9 to 177 μV/K. In later tests with the DFT code on ScAs and WSi₂, whose bands overlap by over 1 eV, it had the right signs, and missed their small coefficients by up to 7 μV/K. Our only test on a doped crystal whose bands overlap by over 0.1 eV in r²SCAN was Cu₃SbSe₄, which is really a semiconductor, and there it missed measured coefficients by up to 340 μV/K."}, "notes": ["Each mass is that of one parabolic band with as many holes and the same conductivity or Seebeck coefficient. Those are of the holes alone, and count the undoped crystal's own among them.", "While one sign of carrier conducts, the coefficient depends on how the relaxation time changes with energy, and not on its length. The second set of values has scattering in proportion to the density of states, which in doped crystals missed measurements by more, nearly always falling short, and sometimes had the wrong sign. Among undoped semimetals it had the measured sign in CoSi, NbP, NbAs, TaAs and ScAs, but on r²SCAN's bands not in Fe₂VAl.", "Doping only moves the Fermi level in the static crystal's bands, which is crude at 10²¹ per cm³. Phonon drag and polarons are left out, and whether the crystal can be so doped or so heated isn't calculated.", "The remaining notes are on the crystal's structure and ground state.", "A real form can lie above another if it is made at high pressure or temperature. DFT can also misrank two forms, as r²SCAN puts rutile above anatase, and hcp Co above bcc."], "caution": "Some of these results are doubtful; see the notes after them.", "values": {"net_doping_per_cm3": [1e+18, 1e+19, 1e+20, 1e+21], "seebeck_coefficient_microvolt_per_K": {"300 K": [6, 6, 5, 3], "600 K": [10, 10, 9, 7], "900 K": [11, 11, 11, 12]}, "seebeck_coefficient_with_scattering_by_density_of_states_microvolt_per_K": {"300 K": [2, 2, 2, -7], "600 K": [0, 0, -1, -8], "900 K": [-6, -6, -6, -8]}, "conductivity_over_relaxation_time_1e18_per_ohm_m_s": {"300 K": [190, 190, 190, 200], "600 K": [190, 190, 190, 200], "900 K": [190, 190, 190, 200]}, "undoped_seebeck_coefficient_microvolt_per_K": {"300 K": 6, "600 K": 10, "900 K": 11}, "undoped_seebeck_coefficient_with_scattering_by_density_of_states_microvolt_per_K": {"300 K": 2, "600 K": 0, "900 K": -6}, "undoped_conductivity_over_relaxation_time_1e18_per_ohm_m_s": {"300 K": 190, "600 K": 190, "900 K": 190}, "undoped_carriers_of_each_sign_per_cm3": {"300 K": 8.8e+20, "600 K": 9e+20, "900 K": 9.5e+20}, "fermi_level_below_the_valence_band_top_eV": {"300 K": [0.24, 0.24, 0.25, 0.36], "600 K": [0.24, 0.24, 0.25, 0.36], "900 K": [0.23, 0.23, 0.25, 0.36]}, "conductivity_mass_in_electron_masses": {"300 K": [0.25, 0.25, 0.26, 0.3], "600 K": [0.26, 0.27, 0.27, 0.32], "900 K": [0.28, 0.28, 0.29, 0.33]}, "seebeck_mass_in_electron_masses": {"300 K": [0.92, 0.92, 0.89, 0.71], "600 K": [0.94, 0.93, 0.92, 0.79], "900 K": [0.94, 0.93, 0.92, 0.84]}, "highest_power_factor_over_relaxation_time_1e10_W_per_m_K2_s": {"300 K": 0.59, "600 K": 1.8, "900 K": 2.8}, "doping_at_that_power_factor_per_cm3": {"300 K": 1e+17, "600 K": 1e+17, "900 K": 1e+21}, "seebeck_coefficient_at_that_power_factor_microvolt_per_K": {"300 K": 6, "600 K": 10, "900 K": 12}, "overlap_of_these_bands_eV": 0.74}, "structure": {"cell": {"a": 6.055}, "sites": [["Si", "4a", 0, 0, 0], ["As", "8c", 0.3853, 0.3853, 0.3853]], "relaxed_in": "r²SCAN", "starting_structure": "a calculated one from the Materials Project"}, "ground_state": {"method": "r²SCAN", "program": "dft", "energy_above_hull_meV_per_atom": 146, "magnetic_order": "none"}, "notes_on_the_results": {"notes": ["The undoped crystal's own electrons and holes change the coefficient by 10 μV/K or more up to 10²¹ per cm³ at 300 K, up to 10²¹ at 600 K and up to 10²¹ at 900 K, and the second set's often at heavier doping and lower temperature too. Those values hang on the overlap, and on giving electrons and holes the same relaxation time. r²SCAN can close a real gap. HSE06 gives these bands no gap.", "The bands have an overlap of 0.74 eV, against an overlap of 0.74 eV without spin–orbit coupling. A narrow gap or an overlap can change much with the method, and these results with it.", "Within 0.3 eV of their top, the valence bands have maxima at X (3 valleys, shared by 2 bands), at a point near k = (0.22, 0, 0) (6 valleys, 0.02 eV lower) and at Γ (one valley, 0.05 eV lower). Here k is in the reciprocal axes of the conventional cell. Valleys with a barrier of under 15 meV between them count as one.", "BoltzTraP2 interpolated the bands from 619 k-points that symmetry leaves distinct, and misses further points in and around the overlap by about 3 meV.", "If the real crystal has a gap, even HSE06 may leave it too narrow or closed, since the structure was relaxed without one, which can move the bonds that set it.", "The undoped values hang on the overlap, and the coefficient above all on the assumption that electrons and holes have the same relaxation time. At 900 K the two sets disagree even in its sign, so the bands alone don't settle it.", "The highest power factor is sought among the dopings of 10¹⁷ to 10²¹ per cm³ that give the coefficient the carriers' own sign, and leave the Fermi level within 0.5 eV of the overlap. At 300, 600 and 900 K it is still rising at one of those limits. At 300, 600 and 900 K its coefficient is under 100 μV/K in size, so the carriers' own conduction of heat would leave a poor thermoelectric.", "The remaining notes are on the crystal's structure and ground state.", "The crystal lies 146 meV per atom above another structure of this formula, one from the Materials Project in space group Pbam, whose strongest bonds, judged by their lengths, form layers."]}, "run_times": {"this_property": ["r²SCAN+SOC single point with band energies, 4 runs (12 atoms, 250 k-points): from 13 s (bands at 22 k-points) to 60 s (bands at 247 k-points) on 16 vCPUs (AMD EPYC), summing to 2.7 min.", "BoltzTraP2, band interpolation and Boltzmann transport (12 atoms, 9 bands, 619 irreducible k-points): 19 s on 4 vCPUs (AMD EPYC).", "BoltzTraP2, band interpolation and search for valleys (12 atoms, 9 bands, 619 irreducible k-points): 15 s on 4 vCPUs (AMD EPYC).", "Together these used 46 vCPU-minutes."]}}